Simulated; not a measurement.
{"formula": "ZrCrIn5", "space_group": "P4/mmm", "property": "relaxed structure and formation energy", "method": {"name": "r²SCAN", "program": "dft", "known_error": "On magnetic metals in our tests, it missed measured formation enthalpies by 0.08 eV per atom and volumes by 2% on average. Its competing phases and elements may have used any of our builds. Put on one zero, their energies agreed within 0.13 meV per atom in nine of ten, but about one magnetic run in fifty ended in another state."}, "notes": ["A learned potential took the relaxation's first steps, and DFT finished it. No distortion of lower symmetry was looked for, except any that an order of spins or orbitals brings, so the crystal may be unstable against one.", "The hull is built from a list of measured and predicted phases of these elements, in the same method. Most of those were relaxed by a learned potential and then loosely by DFT, which in a few left the potential's cell as it was.", "In our tests the cohesive energies of 22 transition metals missed by 0.4 eV per atom on average, and a compound carries its elements' errors in proportion.", "The states at the Fermi level are averaged over about 0.1 eV.", "A label such as In1 counts that element's sites, in the structure's order.", "Our list of phases has no other structure of this formula, so none was compared.", "r²SCAN puts the magnetic metals Cr, Fe and Co too low in energy beside many of their compounds, so one that has been made can seem unstable, most of all where that element is among its competing phases. In our tests, the formation energies of CoSb, Co₂P, Zr₂Co, HfCo₂, FeGe, FeSi and Cr₃Si lay about 0.1 to 0.2 eV per atom above measured ones, but those of Pt's alloys with Cr or Fe (CrPt₃, FePt, FePt₃ and Fe₃Pt) lay about as far below.", "r²SCAN can give a metal moments that are too large, or that the real one lacks, and can choose the wrong order."], "structure": {"cell": {"a": 4.51, "c": 7.716}, "sites": [["Zr", "1a", 0, 0, 0], ["Cr", "1b", 0, 0, 0.5], ["In", "1c", 0.5, 0.5, 0], ["In", "4i", 0, 0.5, 0.2903]], "relaxed_in": "r²SCAN", "before_relaxation": {"source": "a guess, made by putting other elements into a known structure and scaling its cell", "space_group": "P4/mmm", "cell": {"a": 4.598, "c": 7.401}, "sites": [["Zr", "1a", 0, 0, 0], ["Cr", "1b", 0, 0, 0.5], ["In", "1c", 0.5, 0.5, 0], ["In", "4i", 0, 0.5, 0.3023]]}}, "values": {"formation_energy_eV_per_atom": -0.133, "energy_above_hull_meV_per_atom": 77, "cohesive_energy_eV_per_atom": 3.16, "band_gap_eV": 0.0, "states_at_fermi_level_per_eV_per_atom": 0.39, "unenhanced_sommerfeld_coefficient_mJ_per_K2_per_mol_of_atoms": 0.91, "density_g_per_cm3": 7.59, "volume_Å3_per_atom": 22.42, "magnetic_order": "antiferromagnetic", "kind_of_order_is_decided_in_this_method": true, "net_moment_μB_per_formula_unit": 0.0, "dimensions_of_bonding": 3, "is_polar": false, "nearest_neighbours_Å": {"Cr–In": 2.78, "In–In": 3.18, "Zr–In": 3.18}, "neighbours": {"Zr": "12 In (8 at 3.18 and 4 at 3.19 Å) [cuboctahedron]", "Cr": "8 In at 2.78 Å [cube]", "In1": "8 In at 3.18 Å and 4 Zr at 3.19 Å [cuboctahedron]", "In2": "2 Cr at 2.78 Å (109° apart), 2 Zr at 3.18 Å and 7 In (2 at 3.18, 4 at 3.19 and 1 at 3.24 Å)"}, "shortest_distances_of_other_pairs_Å": {"Zr–Cr": 3.86}, "lowest_mixture_of_other_formulas": [{"formula": "ZrIn6", "space_group": "P6_3/mmc", "share_of_atoms": 0.667, "formation_energy_eV_per_atom": -0.219, "structure_is_from": "our own calculations"}, {"formula": "ZrIn3", "space_group": "I4/mmm", "share_of_atoms": 0.191, "formation_energy_eV_per_atom": -0.335, "structure_is_from": "the Materials Project"}, {"formula": "Cr", "share_of_atoms": 0.143}], "energy_above_that_mixture_meV_per_atom": 77}, "notes_on_the_results": {"notes": ["The formation energy is relative to ω-Zr (lower in r²SCAN than its usual form), antiferromagnetic bcc Cr and tetragonal In."]}, "run_times": {"relaxation_and_ground_state": ["The learned potential PET-OMat, first guess at the structure, which DFT may not use (7 atoms): 10 s on 4 vCPUs (AMD EPYC).", "r²SCAN single point, 8 runs (spin-polarised): from 9 s (7 atoms, 64 k-points) to 23 s (14 atoms, 128 k-points, light settings) on 4 vCPUs (AMD EPYC), summing to 2.1 min.", "r²SCAN single point, 3 runs (spin-polarised): from 11 s (14 atoms, 128 k-points, light settings) to 20 s (14 atoms, 288 k-points) on 16 vCPUs (AMD EPYC), summing to 43 s.", "r²SCAN relaxation, 3 runs (spin-polarised): from 14 s (7 atoms, 256 k-points, 6 steps) to 24 s (14 atoms, 128 k-points, 6 steps) on 16 vCPUs (AMD EPYC), summing to 53 s.", "r²SCAN single point with band energies (14 atoms, 288 k-points, bands at 102 k-points, spin-polarised): 90 s on 16 vCPUs (Intel Xeon).", "Together these used 59 vCPU-minutes."]}}